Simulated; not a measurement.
{"conductor": "Co (fcc)", "space_group": "Fm-3m (225)", "shape": "a free-standing (100) film", "atoms_in_the_bare_cut's_repeat": "Co7", "nominal_thickness_nm_at_PBEsol's_lattice": 1.21, "series": ["The (100) films of Co (fcc)", "Conductors' bare films of about 1.15 nm in thickness"], "about": "The ballistic conductance counts the channels that are open along the current, with the atoms at rest. It's the most that this perfect periodic structure could pass, with ideal contacts, and isn't a resistivity: a real line conducts far less once it's longer than a mean free path, and roughness can scatter its surface's states most.", "method": "Plane-wave PAW DFT in VASP, in PBEsol, r²SCAN and RPBE, at 450 eV, with the datasets Co, about 15 Å of vacuum and no dipole correction. The structure is PBEsol's, and in r²SCAN and RPBE it's scaled evenly to that method's own bulk volume, without being relaxed again. The self-consistent run, which gives the work function, has a Gaussian smearing of 0.06 eV, and k-points that span 60 Å or more. In its fixed potential we took the bands and their slopes at 1678 k-points in PBEsol, on a mesh that is 3 times as fine near the Fermi level. Our own script then continued each level linearly across its cell of that mesh, found the chemical potential at 300 K, and averaged the number of open channels over the electrons' energies. The bulk's values are calculated likewise, along the same direction. The nominal thickness is that of a layer that holds the conductor's atoms at the bulk's mean volume for an atom. The excess energy is at 0 K, over as much of the bulk crystal as its atoms make. 1 fΩ m² is 10⁻¹⁵ Ω m², and one quantum is 77.5 µS.", "structure_found_by": "It's a flat cut through the crystal. It keeps PBEsol's bulk lattice along its plane, in the shortest repeat. PBEsol relaxed all its atoms, both as cut and from a shaken start with no symmetry. The shaken one ended no lower, to within 4 meV, so PBEsol then relaxed the other. Longer repeats and other packings weren't searched, so it needn't be the lowest form, and a real film might reconstruct or break up. PBEsol's relaxation has 0.1 eV of smearing, and k-points that span 40 Å or more. With those it also tried a start with parallel moments and one with mixed signs. As in the bulk, it was relaxed with moments, and the lowest state was kept. The other methods start from its moments. Each method's final run also started from larger moments, whose state is taken, with no further relaxation, if it's over 3 meV lower. Another magnetic order may be lower still.", "tests": "Our sums gave free electrons' exact conductance within 1% in one, two and three dimensions, but they can miscount at a node or a small gap, usually upwards, unless the mesh there is very fine. Several metals' bulk conductances are within about 1% of those that a second code, our DFT code, gave by another method, and CoSi's and CuAl2's within 3%. A finer mesh moved most tested bulks' by at most about 1%. In seven films, of Cu, Ru, Mo, NiAl, MoP, CoSi and NbAs, a cutoff of 600 eV, 5 Å more vacuum, denser k-points or a finer mesh for the bands moved r²SCAN's conductance by at most 1.1%, its excess energy by 0.4% and its work function by 0.03 eV (0.7%). ", "lab_check": "The conductance hasn't been checked against measurements. The work functions missed our check, on 24 clean faces of ten elements, in films of 1.5 nm or more, against Derry, Kern and Worth's recommended values (as arXiv:1902.07811 quotes them). On average r²SCAN's were 0.28 eV (5.9%) off, PBEsol's 0.20 eV (4.2%) and RPBE's 0.41 eV (8.7%), mostly too low, where our mark was 5%. Their changes between faces were 38 to 43% off, against a mark of 35%, though about 89% had the right sign.", "results": {"PBEsol": {"ballistic_conductance_along": {"[011]": {"in_quanta_of_2e2_over_h_per_nm_of_width": 22.2, "per_area_of_the_cross_section_per_fOhm_m2": 1.42, "the_bulk's_per_fOhm_m2": 1.66, "over_the_bulk's": 0.855, "quanta_with_the_chemical_potential_shifted_by_eV": {"-0.2": 23.1, "-0.1": 22.8, "+0.1": 22.4, "+0.2": 24.5}, "percent_in_the_up_spin": 39, "conductivity_over_the_bulk's_if_all_states_had_one_lifetime": 0.853}, "[001]": {"in_quanta_of_2e2_over_h_per_nm_of_width": 22.9, "per_area_of_the_cross_section_per_fOhm_m2": 1.47, "the_bulk's_per_fOhm_m2": 1.74, "over_the_bulk's": 0.842, "quanta_with_the_chemical_potential_shifted_by_eV": {"-0.2": 23.9, "-0.1": 23.6, "+0.1": 22.8, "+0.2": 24.6}, "percent_in_the_up_spin": 35, "conductivity_over_the_bulk's_if_all_states_had_one_lifetime": 0.853}}, "density_of_states_at_the_chemical_potential_per_eV_and_atom_of_the_conductor": 1.21, "the_bulk's_density_of_states": 1.17, "work_function_eV": 4.79, "excess_energy_eV_per_atom": 0.314, "excess_energy_per_nominal_surface_J_m2": 2.94, "moments_in_the_atoms'_spheres_muB": {"least": 1.58, "most": 1.81, "sum": 11.62}}, "r²SCAN": {"lengths_scaled_by": 1.0144, "ballistic_conductance_along": {"[011]": {"in_quanta_of_2e2_over_h_per_nm_of_width": 19.7, "per_area_of_the_cross_section_per_fOhm_m2": 1.24, "the_bulk's_per_fOhm_m2": 1.3, "over_the_bulk's": 0.955, "quanta_with_the_chemical_potential_shifted_by_eV": {"-0.2": 19.4, "-0.1": 19.5, "+0.1": 20.9, "+0.2": 21.3}, "percent_in_the_up_spin": 47, "conductivity_over_the_bulk's_if_all_states_had_one_lifetime": 0.922}, "[001]": {"in_quanta_of_2e2_over_h_per_nm_of_width": 19.1, "per_area_of_the_cross_section_per_fOhm_m2": 1.21, "the_bulk's_per_fOhm_m2": 1.26, "over_the_bulk's": 0.958, "quanta_with_the_chemical_potential_shifted_by_eV": {"-0.2": 19.0, "-0.1": 19.1, "+0.1": 20.2, "+0.2": 20.7}, "percent_in_the_up_spin": 44, "conductivity_over_the_bulk's_if_all_states_had_one_lifetime": 0.922}}, "density_of_states_at_the_chemical_potential_per_eV_and_atom_of_the_conductor": 0.647, "the_bulk's_density_of_states": 0.623, "work_function_eV": 4.34, "excess_energy_eV_per_atom": 0.268, "excess_energy_per_nominal_surface_J_m2": 2.44, "moments_in_the_atoms'_spheres_muB": {"least": 1.84, "most": 1.99, "sum": 13.34}}, "RPBE": {"lengths_scaled_by": 1.0254, "ballistic_conductance_along": {"[011]": {"in_quanta_of_2e2_over_h_per_nm_of_width": 21.0, "per_area_of_the_cross_section_per_fOhm_m2": 1.31, "the_bulk's_per_fOhm_m2": 1.59, "over_the_bulk's": 0.819, "quanta_with_the_chemical_potential_shifted_by_eV": {"-0.2": 22.3, "-0.1": 21.9, "+0.1": 21.6, "+0.2": 22.5}, "percent_in_the_up_spin": 42, "conductivity_over_the_bulk's_if_all_states_had_one_lifetime": 0.873}, "[001]": {"in_quanta_of_2e2_over_h_per_nm_of_width": 21.6, "per_area_of_the_cross_section_per_fOhm_m2": 1.35, "the_bulk's_per_fOhm_m2": 1.64, "over_the_bulk's": 0.819, "quanta_with_the_chemical_potential_shifted_by_eV": {"-0.2": 22.6, "-0.1": 22.4, "+0.1": 22.2, "+0.2": 22.7}, "percent_in_the_up_spin": 38, "conductivity_over_the_bulk's_if_all_states_had_one_lifetime": 0.873}}, "density_of_states_at_the_chemical_potential_per_eV_and_atom_of_the_conductor": 1.09, "the_bulk's_density_of_states": 1.24, "work_function_eV": 4.37, "excess_energy_eV_per_atom": 0.246, "excess_energy_per_nominal_surface_J_m2": 2.19, "moments_in_the_atoms'_spheres_muB": {"least": 1.68, "most": 1.88, "sum": 12.26}}}, "agreement_on_the_conductance_per_area": {"[011]": {"range_across_methods_as_percent_of_their_mean": 14, "it_is": "below the bulk's in every method"}, "[001]": {"range_across_methods_as_percent_of_their_mean": 19, "it_is": "below the bulk's in every method"}}, "inside_the_film": {"about": "In PBEsol. The shares of the conductance along [011] weigh each state by its projections on the atoms' spheres, which favour d orbitals.", "layers": 7, "spacings_of_the_top_layers_in_the_bulk_and_here_A": [[1.731, 1.666], [1.731, 1.752], [1.731, 1.726]], "percent_of_the_conductance_by_layer_from_the_top": [["Co", 15.5], ["Co", 13.5], ["Co", 14.5], ["Co", 13.0], ["Co", 14.5], ["Co", 13.5], ["Co", 15.5]]}, "structure_in_PBEsol": {"repeat_A": [[2.4482, 0.0, 0.0], [0.0, 2.4482, 0.0]], "currents'_directions": {"[011]": [1.0, 0.0, 0.0], "[001]": [0.707, 0.707, 0.0]}, "atoms_A": [["Co", 0.0, 0.0, 7.556], ["Co", 1.224, 1.224, 9.222], ["Co", 0.0, 0.0, 10.974], ["Co", 1.224, 1.224, 12.7], ["Co", 0.0, 0.0, 14.426], ["Co", 1.224, 1.224, 16.178], ["Co", 0.0, 0.0, 17.844]], "their_moments_muB": [1.81, 1.6, 1.62, 1.58, 1.62, 1.6, 1.81]}, "run_times": ["PBEsol relaxation of a bulk crystal, in VASP, 2 runs (1 atoms): 10 to 25 s each on 16 vCPUs (AMD EPYC).", "PBEsol bands of a bulk crystal, in VASP (1 atoms): 62 s on 16 vCPUs (AMD EPYC).", "r²SCAN relaxation of a bulk crystal, in VASP, 2 runs (1 atoms): 33 to 88 s each on 16 vCPUs (AMD EPYC, Intel Xeon).", "r²SCAN bands of a bulk crystal, in VASP (1 atoms): 615 s on 16 vCPUs (Intel Xeon).", "RPBE relaxation of a bulk crystal, in VASP, 2 runs (1 atoms): 8 to 26 s each on 16 vCPUs (AMD EPYC, Intel Xeon).", "RPBE bands of a bulk crystal, in VASP (1 atoms): 93 s on 16 vCPUs (AMD EPYC).", "PBEsol relaxation of a film, in VASP, 3 runs (7 atoms): 102 to 628 s each on 16 vCPUs (AMD EPYC).", "PBEsol single point of a film, in VASP, 3 runs (7 atoms): 110 to 412 s each on 16 vCPUs (AMD EPYC, Intel Xeon).", "PBEsol bands of a film, in VASP (7 atoms): 1,981 s on 16 vCPUs (Intel Xeon).", "PBEsol single point of a bulk crystal, in VASP (1 atoms): 51 s on 16 vCPUs (AMD EPYC).", "r²SCAN bands of a film, in VASP (7 atoms): 3,207 s on 16 vCPUs (AMD EPYC).", "r²SCAN single point of a film, in VASP (7 atoms): 488 s on 16 vCPUs (AMD EPYC).", "r²SCAN single point of a bulk crystal, in VASP (1 atoms): 177 s on 16 vCPUs (AMD EPYC).", "RPBE bands of a film, in VASP (7 atoms): 1,596 s on 16 vCPUs (AMD EPYC).", "RPBE single point of a film, in VASP (7 atoms): 159 s on 16 vCPUs (AMD EPYC).", "RPBE single point of a bulk crystal, in VASP (1 atoms): 46 s on 16 vCPUs (AMD EPYC)."]}